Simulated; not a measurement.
{"formula": "V2Cr4Si5", "space_group": "Ibam", "property": "band gap", "method": {"name": "HSE06, without phonons or spin–orbit coupling", "program": "dft", "known_error": "In our tests HSE06 closed several narrow gaps, of up to 0.3 eV, and an optical one of 0.75 eV. A zero can also be false where the real crystal has a lower symmetry."}, "notes": ["The remaining notes are on the crystal's structure and ground state.", "r²SCAN puts the magnetic metals Cr, Fe and Co too low in energy beside many of their compounds, so one that has been made can seem unstable, most of all where that element is among its competing phases.", "r²SCAN can give a metal moments that are too large, or that the real one lacks, and can choose the wrong order."], "structure": {"cell": {"a": 7.336, "b": 15.467, "c": 4.728}, "sites": [["V", "8j", 0.1171, 0.1424, 0], ["Cr", "8g", 0, 0.308, 0.25], ["Cr", "8j", 0.2453, 0.4376, 0], ["Si", "4a", 0, 0, 0.25], ["Si", "8j", 0.0861, 0.5655, 0], ["Si", "8j", 0.2036, 0.7878, 0]], "relaxed_in": "r²SCAN", "starting_structure": "a guess, made by putting other elements into another crystal's structure, and relaxing or resizing it with learned potentials"}, "values": {"band_gap_eV": 0.0}, "ground_state": {"method": "r²SCAN", "program": "dft", "energy_above_hull_meV_per_atom": 3, "band_gap_eV": 0.0, "magnetic_order": "ferromagnetic"}, "notes_on_the_results": {"notes": ["Neither spin has a gap at the Fermi level in HSE06."]}, "run_times": {"this_property": ["HSE06 single point with band energies (22 atoms, 72 k-points, bands at 6 k-points, spin-polarised): 3.3 min on 16 vCPUs (AMD EPYC).", "HSE06 single point (22 atoms, 72 k-points, spin-polarised): 2.9 min on 16 vCPUs (AMD EPYC).", "Together these used 99 vCPU-minutes."]}}